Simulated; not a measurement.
{"formula": "Au3P11", "space_group": "Cm", "property": "elastic stiffness", "method": {"name": "r²SCAN, from the stresses under strains of about 1% with the atoms relaxed, at 0 K", "program": "dft", "known_error": "In our tests of r²SCAN on semiconductors and insulators without moments, the bulk modulus was typically 6% from the measured one (167 crystals), and the shear modulus 4%, mostly too high (57)."}, "notes": ["The constants are the independent ones, in Voigt's notation, with x along a and y in the plane of a and b.", "The first three moduli are a polycrystal's, as Hill's means of Reuss's and Voigt's bounds, and they give the sound speeds and the Debye temperature. The hydrostatic bulk modulus is a single crystal's, in the limit of zero pressure. The minimum conductivity is Cahill's estimate of what vibrations alone would carry in the same solid fully disordered, at high temperature, and isn't the crystal's.", "An elastically stable crystal can still have unstable vibrations.", "The values leave out spin–orbit coupling."], "caution": "The crystal's structure or ground state is in some doubt; see the notes after the results.", "values": {"bulk_modulus_GPa": 68.9, "shear_modulus_GPa": 42.8, "young_modulus_GPa": 106, "poisson_ratio": 0.24, "elastically_stable": true, "elastic_constants_GPa": {"C11": 202, "C12": 19.7, "C13": 48.9, "C22": 109, "C23": 43.2, "C33": 104, "C44": 50.3, "C55": 39.2, "C66": 35.0, "C15": 14.0, "C25": -0.3, "C35": -0.1, "C46": -1.1}, "density_g_per_cm3": 5.58, "hydrostatic_bulk_modulus_GPa": 66.7, "bulk_modulus_bounds_GPa": [66.7, 71.0], "shear_modulus_bounds_GPa": [40.4, 45.2], "universal_anisotropy_index": 0.65, "bulk_over_shear_modulus": 1.61, "young_moduli_along_x_y_z_GPa": [174, 91.4, 78.3], "linear_compressibilities_along_x_y_z_per_TPa": [3.06, 6.42, 5.51], "longitudinal_sound_speed_km_per_s": 4.75, "transverse_sound_speed_km_per_s": 2.77, "mean_sound_speed_km_per_s": 3.07, "debye_temperature_K": 338, "minimum_lattice_thermal_conductivity_W_per_m_K": 0.78}, "structure": {"cell": {"a": 12.907, "b": 7.536, "c": 6.506, "beta": 118.89}, "sites": [["Au", "2a", 0, 0, 0], ["Au", "2a", 0.3034, 0, 0.8752], ["Au", "2a", 0.6005, 0, 0.7998], ["P", "2a", 0.0996, 0, 0.7559], ["P", "2a", 0.5121, 0, 0.0583], ["P", "2a", 0.7823, 0, 0.7498], ["P", "4b", 0.0161, 0.2347, 0.5353], ["P", "4b", 0.0747, 0.2513, 0.2644], ["P", "4b", 0.2642, 0.2688, 0.5254], ["P", "4b", 0.3336, 0.3492, 0.292]], "relaxed_in": "r²SCAN", "starting_structure": "a calculated one from the Open Quantum Materials Database"}, "ground_state": {"method": "r²SCAN", "program": "dft", "energy_above_hull_meV_per_atom": 20, "magnetic_order": "none"}, "notes_on_the_results": {"notes": ["The remaining notes are on the crystal's structure and ground state.", "The crystal's relaxation moved far from the starting structure.", "At its size, the gap in r²SCAN is typically 20 to 40% too narrow, by our tests, and can be under half the real one."]}, "run_times": {"this_property": ["r²SCAN relaxation in a fixed cell for the elastic constants, 9 runs (14 atoms, 224 k-points): from 33 s (5 steps) to 85 s (7 steps) on 16 vCPUs (AMD EPYC), summing to 8.1 min.", "r²SCAN single point for the elastic constants (14 atoms, 224 k-points): 14 s on 16 vCPUs (AMD EPYC).", "Together these used 2.2 vCPU-hours."]}}